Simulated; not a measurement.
{"formula": "Cd4BeSe5", "space_group": "I-4", "property": "point defect", "of": {"defect": "Se on Cd's site"}, "method": {"name": "DD-RSH-CAM supercell at one k-point, with the atoms held where r²SCAN+rVV10 left them after a search in PBEsol, and corrected for its size", "program": "VASP 6.6.1, with our DFT code for the band gap and the permittivities, and pydefect 0.10.1 for the correction"}, "notes": ["Charges from +4 to −2 were calculated, in a supercell of 50 atoms whose images lie 11.0 Å apart. There, at one mean-value k-point, away from Γ, VASP relaxed 27 defect structures with PBEsol, and then, with r²SCAN+rVV10, the best at each charge that the defect held. A relaxation stops, often at its first step in the second functional, once it is predicted to gain under 4 meV more in the first or 8 meV in the second, and that gain is counted. One that runs out of steps may have up to 50 meV left. The size correction (after Kumagai and Oba) uses a static permittivity of 9.7 to 9.8 by axis.", "Only the nearest neighbours are listed, so longer bonds may be left out.", "The remaining notes are on the crystal's structure and ground state.", "The gap in r²SCAN+rVV10 is typically 20 to 30% too narrow, by our tests."], "structure": {"cell": {"a": 9.291, "c": 5.929}, "sites": [["Cd", "8g", 0.1036, 0.2903, 0.4995], ["Be", "2a", 0, 0, 0], ["Se", "2c", 0, 0.5, 0.25], ["Se", "8g", 0.085, 0.8198, 0.7844]], "relaxed_in": "r²SCAN+rVV10", "starting_structure": "a calculated one, made by putting other elements into a structure from the Materials Project or the Crystallography Open Database and relaxing it with the learned potential PET-OMat"}, "values": {"host_band_gap_eV": 2.44, "stable_charges": [2, 1, 0, -2], "transition_levels": [{"charges": "+2/+1", "above_valence_band_eV": 0.36, "below_conduction_band_eV": 2.09}, {"charges": "+1/0", "above_valence_band_eV": 0.68, "below_conduction_band_eV": 1.76}, {"charges": "0/-2", "above_valence_band_eV": 2.0, "below_conduction_band_eV": 0.45}]}, "ground_state": {"method": "r²SCAN+rVV10", "program": "our DFT code", "energy_above_hull_meV_per_atom": 15, "magnetic_order": "none"}, "notes_on_the_results": {"notes": ["VASP then ran DD-RSH-CAM on five of the defect's structures and on the perfect cell, with the atoms held. Those are the states that were stable in r²SCAN or might become so, and the hybrid hasn't tested any other charge. The valence-band top is the perfect cell's highest level, moved by r²SCAN's step from its k-point to the true top, and the gap of 2.4 eV is DD-RSH-CAM's by our DFT code. DD-RSH-CAM's share of exact exchange falls from 100% at short range to 16% at long range, which is the inverse of the crystal's electronic permittivity, and is half way between at 0.4 Å.", "As the Fermi level rises through the gap, the defect's charge goes from +2 to +1, then 0, then −2. (+2/+1) lies 0.36 eV above the valence-band top and 2.09 eV below the conduction-band bottom. (+1/0) lies 0.68 eV above the valence-band top and 1.76 eV below the conduction-band bottom. (0/−2) lies 2.00 eV above the valence-band top and 0.45 eV below the conduction-band bottom. It takes more than one electron at once (negative U), and there the charge −1 lies 0.11 eV higher.", "Counting from the valence-band top, the study from r²SCAN+rVV10's energies, in HSE06's gap of 2.0 eV, has (+2/+1) at 0.16 eV; (+1/0) at 0.47 eV; (0/−2) at 1.61 eV. That puts (+2/+1) 1.82 eV, (+1/0) 1.51 eV and (0/−2) 0.37 eV below HSE06's conduction-band bottom.", "At a charge of +2, it has 4 Se at 2.48 to 2.72 Å, where Cd had 4 Se at 2.64 Å. At a charge of +1, with one unpaired electron and 79% of the atoms' spin on two Se, it has 3 Se at 2.51 to 2.68 Å, where Cd had 4 Se at 2.64 Å (of which 1 Se is now 3.14 Å away), and lies 0.5 Å off the site. At a charge of 0, it has 3 Se at 2.51 to 2.67 Å, where Cd had 4 Se at 2.64 Å (of which 1 Se is now 3.46 Å away), and lies 0.9 Å off the site. At a charge of −2, it has 1 Se at 2.43 Å and 2 Cd at 2.64 to 2.85 Å, where Cd had 4 Se at 2.64 Å (of which 3 Se are now 3.13 to 3.58 Å away), and lies 1.7 Å off the site, and one Se atom has moved 1.2 Å away from the defect's site."], "on_the_method": {"known_error": "This sort of defect wasn't checked systematically, but donors' levels deeper than 0.1 eV were 0.4 eV from measured ones on average, and anion vacancies' 0.2 eV."}}, "run_times": {"this_property": ["Our DFT code, r²SCAN DFPT permittivity and Born charges with their ground state (10 atoms, 96 k-points, 8×8×8 k-mesh for the density and further k-points of its own for the field's response): 92 s on 16 vCPUs (AMD EPYC).", "Our DFT code, RPA@r²SCAN dielectric matrix at one q-point with its ground state (10 atoms, 3 k-points, 1,068 empty bands, 150 eV screening cutoff): 36 s on 16 vCPUs (AMD EPYC).", "Our DFT code, DD-RSH-CAM single point (10 atoms, 81 k-points): 1.8 min on 16 vCPUs (AMD EPYC).", "Our DFT code, r²SCAN single point, 2 runs (10 atoms): 8 s (32 k-points) and 23 s (160 k-points) on 4 vCPUs (AMD EPYC).", "Our DFT code, r²SCAN single point with band energies, 2 runs (10 atoms, 32 k-points): 9 s (bands at 3 k-points) and 19 s (bands at 42 k-points) on 4 vCPUs (AMD EPYC).", "Our DFT code, HSE06 single point (10 atoms, 45 k-points): 55 s on 16 vCPUs (AMD EPYC).", "Our DFT code, r²SCAN single point with band energies (10 atoms, 5×5×5 k-mesh, bands at 4 k-points): 18 s on 4 vCPUs (AMD EPYC).", "Our DFT code, r²SCAN DFPT Γ-point phonons, permittivity and Born charges with their ground state (10 atoms, 81 k-points, 192-point k-mesh for the density and further k-points of its own for the field's response): 1.8 min on 16 vCPUs (AMD EPYC).", "pydefect, finite-size charge corrections, 29 runs: 1 to 4 s each on 4 vCPUs (AMD EPYC), summing to 69 s.", "Its runs, timed or not, include those on the perfect crystal, and the semilocal search for the defect's structures."]}}